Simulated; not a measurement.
{"formula": "Mg6Au5Zn", "space_group": "Immm", "property": "plasma frequency and Fermi velocity", "method": {"name": "r²SCAN", "program": "The DFT code and BoltzTraP2 26.3.1", "known_error": "In our tests on 28 metals, its plasma frequencies missed the measured ones by 13% in the median and were mostly too high, most of all in the magnets Fe and FeSn, at 1.7 and 2.6 times the measured."}, "notes": ["BoltzTraP2 interpolated the bands from 5699 irreducible k-points. The sums over the Fermi surface are at 300 K, without spin–orbit coupling. The plasma frequency is Drude's, unscreened. All electrons are taken to have one mean free path λ, which isn't calculated. Correlations that make electrons heavier are left out."], "structure": {"cell": {"a": 4.606, "b": 6.566, "c": 13.862}, "sites": [["Mg", "4g", 0, 0.2427, 0], ["Mg", "8l", 0, 0.2533, 0.3312], ["Au", "2b", 0, 0.5, 0.5], ["Au", "4i", 0, 0, 0.1685], ["Au", "4j", 0.5, 0, 0.3415], ["Zn", "2c", 0.5, 0.5, 0]], "relaxed_in": "r²SCAN", "starting_structure": "a calculated one from the Alexandria database"}, "values": {"plasma_frequency_eV": 7.85, "rms_fermi_velocity_1e5_m_per_s": 12.4, "resistivity_times_mean_free_path_1e-16_ohm_m2": 10.2, "lowest_plasma_frequency_eV": 7.52, "highest_plasma_frequency_eV": 8.04, "resistivity_times_mean_free_path_along_best_axis_1e-16_ohm_m2": 9.55, "resistivity_times_mean_free_path_along_worst_axis_1e-16_ohm_m2": 11.3}, "ground_state": {"method": "r²SCAN", "program": "dft", "energy_above_hull_meV_per_atom": 11, "magnetic_order": "none"}, "notes_on_the_results": {"notes": ["The plasma frequency is 8.04 eV along a, 7.97 along b and 7.52 along c, with a root mean square of 7.85. On their own k-mesh, these sums have 0.27 states per eV and atom at the Fermi level.", "The resistivity times λ is 9.55 × 10⁻¹⁶ Ω m² along a, 9.83 along b and 11.3 along c, with a harmonic mean of 10.2.", "The remaining notes are on the crystal's structure and ground state.", "The crystal's relaxation began in space group C2/m with 12 atoms in the primitive cell, and ended within 0.03 Å of the higher symmetry of space group Immm."]}, "run_times": {"this_property": ["r²SCAN single point with band energies, 16 runs (12 atoms, 192 k-points): from 12 s (bands at 104 k-points) to 40 s (bands at 950 k-points) on 16 vCPUs (AMD EPYC), summing to 7.2 min.", "BoltzTraP2, band interpolation and Boltzmann transport, 4 runs (12 atoms, 9 bands): from 20 s (104 irreducible k-points) to 49 s (2,130 irreducible k-points) on 4 vCPUs (AMD EPYC), summing to 2.1 min.", "BoltzTraP2, band interpolation and Boltzmann transport (12 atoms, 9 bands, 5,699 irreducible k-points): 2.3 min on 32 vCPUs (AMD EPYC).", "Together these used 3.3 vCPU-hours."]}}